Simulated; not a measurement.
{"material": "amorphous SiO₂/largely crystalline HfO₂ with an oxide layer of 75% Zr and 25% Ga", "family": "dipole layers between amorphous silica and largely crystalline hafnia", "design": {"dopant": "Ga", "codopant": "Zr", "share": 75}, "added_cations_1e14_per_cm2": {"Ga": 1.81, "Zr": 5.44}, "method": "Learned potentials made this structure. NEP89 quenched the two films, and PET-MAD relaxed them, and then, with every mass set to 25 u, melted the middle of the stack at 5000 K, held it at 3200 K for 4.5 ps, cooled it to 1400 K in 9 ps and then to 100 K, and relaxed it. r²SCAN at 500 eV (PAW, Γ point, dipole correction) then relaxed it for up to 12 steps, towards 0.12 eV/Å. Atoms tagged 0 stayed where the potentials put them, and those tagged 2 moved as one body. The undoped stacks' and crystalline oxides' values were calculated beforehand in the DFT code, with the same PAW files. A threshold shift is the vacuum step of a blank, which is the same stack with a layer of HfO₂, less this stack's.", "check_against_measurements": "This method missed its check: for six elements, differences between mean shifts were 0.32 V off, where 0.25 was allowed and predicting no change gives 0.44. That supports a large change's direction, and not its size. The other quantities are unchecked. No measured shift was compared for Ga. No measured shift was compared for Zr.", "limits": "There is no silicon channel, gate metal or fixed charge, and the layer was put at the interface by hand. The potentials have no explicit long-range electrostatics. PET-MAD's energies favour large dipoles more than r²SCAN's do, so it probably exaggerates differences between layers. The slab's free faces can set its gap. The melt's height is fixed by an assumed volume for each oxide, which the added thickness mostly repeats.", "note": "This is one small glass. Its step scatters from glass to glass by 0.6 to 1.2 V, depending on the layer, so only the mean of many is a prediction. A state's shares are as the DFT code divides it among the atoms, and another division would give other shares.", "zero_of_the_shifts": "The blank only adds HfO₂ to HfO₂, which should shift nothing, yet its vacuum step lies 0.26 ± 0.05 V from that of the stack with no layer, for an unknown cause. So the zero of these shifts is unsure by about that much, and those from the blank were mostly more negative than the measured ones. This layer's mean shift is negative from the blank and positive from the stack with no layer, so the calculation doesn't show which way it moves a threshold.", "threshold_shift_of_all_cells_V": {"mean": -0.152, "standard_error": 0.068, "cells": 128, "mean_from_the_stack_with_no_layer": 0.113}, "r2SCAN": {"vacuum_step_hafnia_less_silica_eV": -0.473, "slab_gap_eV": 3.968, "highest_filled_state_shares": {"O": 0.95, "Si": 0.0, "Hf": 0.05, "Zr": 0.0, "Ga": 0.0}, "lowest_empty_state_shares": {"O": 0.39, "Si": 0.02, "Hf": 0.19, "Zr": 0.37, "Ga": 0.03}, "threshold_shift_V": -1.223, "largest_force_left_eV_per_angstrom": 0.113, "dopants": {"Ga": {"effective_coordination_number": 4.66, "oxygen_bond_angstrom": 1.926, "share_of_its_oxygens_on_Si": 0.1, "share_of_its_oxygens_on_Hf": 0.8}, "Zr": {"effective_coordination_number": 4.86, "oxygen_bond_angstrom": 2.064, "share_of_its_oxygens_on_Si": 0.21, "share_of_its_oxygens_on_Hf": 0.75}}, "Si_O_Si_bridges": 44, "oxygens_on_one_Si": 8, "O_O_bonds": 0}, "structure_from_the_learned_potentials": {"cell_angstrom": [10.5, 10.5, 29.0], "elements": "O O O O O Si Si O O O O O O O Si O O Si O O O Si Si Si Si O O Si O O O Si O Si O O O O O O O Si O O O Si O Si O O Si Si O O Si O Si O O Si Si O O O Si O Si O O Si O Si O O O O Hf Hf O Hf Hf O O O O O O O O Hf O O Hf Hf O Hf O Hf Hf O O O Hf O Hf Hf O Hf O Hf O O O O Hf O Hf Hf O Hf O Hf O Hf O O O O O O O O O O O O O O O Hf Hf Hf O O O O Zr O O Zr O O Ga O Zr O O Zr O O O Zr Ga O O Zr O", "tags": "00010000110000011110000101110100111110010010011010111110110100111001111021121221221111122221212221111121122211212212122211121112221211222121211211111111111111111111111", "positions_angstrom": [[8.595, 2.858, 5.267], [7.49, 2.323, 7.577], [4.572, 2.184, 7.861], [4.243, 6.276, 12.142], [8.938, 7.068, 8.518], [7.246, 3.088, 6.168], [4.482, 1.883, 6.272], [7.182, 4.684, 6.45], [7.756, 3.699, 12.272], [4.323, 0.133, 9.66], [0.291, 10.341, 7.931], [3.583, 8.041, 5.815], [9.866, 8.601, 6.225], [5.073, 6.066, 6.379], [10.054, 2.414, 5.869], [10.022, 4.736, 11.545], [1.824, 5.608, 12.089], [4.547, 1.722, 9.467], [3.264, 2.273, 10.334], [5.875, 2.416, 5.588], [7.478, 7.368, 6.417], [3.532, 6.531, 6.419], [8.811, 2.454, 8.499], [4.622, 7.784, 11.787], [6.568, 6.095, 6.954], [8.65, 3.623, 9.607], [2.056, 9.149, 10.456], [4.459, 9.373, 14.173], [2.935, 6.519, 7.94], [3.367, 4.95, 10.046], [10.207, 0.818, 5.531], [3.209, 9.513, 6.403], [3.556, 3.712, 12.45], [0.673, 8.96, 11.283], [0.713, 9.37, 12.85], [5.04, 8.203, 18.145], [8.973, 1.132, 9.398], [2.65, 5.409, 5.605], [6.499, 6.269, 8.575], [5.898, 2.042, 10.392], [4.184, 0.282, 6.027], [2.167, 3.931, 6.146], [0.966, 5.8, 9.569], [8.343, 9.506, 8.044], [10.048, 2.59, 7.479], [7.686, 6.818, 9.521], [4.569, 1.337, 12.476], [9.527, 10.202, 8.941], [7.866, 5.809, 10.731], [0.786, 3.398, 5.443], [3.285, 5.083, 11.671], [3.25, 2.162, 11.986], [10.019, 9.529, 10.313], [4.369, 8.111, 10.224], [0.57, 5.861, 11.136], [2.064, 4.099, 7.781], [3.437, 9.305, 9.582], [1.955, 1.49, 12.641], [1.741, 9.798, 5.807], [8.521, 4.364, 11.044], [8.673, 8.107, 7.249], [3.147, 9.31, 8.005], [0.072, 7.379, 11.532], [6.194, 7.768, 12.328], [7.207, 8.906, 11.616], [3.262, 2.797, 5.742], [2.335, 5.307, 8.851], [7.446, 8.254, 10.182], [6.338, 10.198, 11.315], [6.064, 1.203, 11.847], [8.405, 9.139, 12.635], [0.245, 10.005, 6.341], [3.919, 2.808, 23.666], [4.694, 5.128, 17.912], [5.1, 9.91, 20.038], [1.478, 2.808, 23.727], [1.003, 9.782, 18.186], [2.627, 4.557, 23.301], [9.127, 8.057, 21.712], [3.67, 8.039, 19.58], [0.038, 6.306, 22.202], [9.168, 9.812, 23.663], [7.251, 0.548, 16.552], [6.161, 6.572, 16.305], [8.352, 8.52, 15.079], [2.34, 7.714, 17.819], [2.568, 9.786, 19.477], [9.167, 2.812, 23.665], [6.726, 2.809, 23.72], [2.626, 1.057, 23.3], [6.407, 1.06, 21.902], [7.525, 8.107, 18.083], [7.873, 4.559, 23.294], [2.308, 7.695, 15.82], [1.477, 9.806, 23.726], [0.04, 2.809, 22.197], [9.13, 1.065, 21.709], [1.011, 2.79, 18.572], [3.812, 1.152, 19.608], [2.901, 5.77, 15.682], [5.047, 0.944, 17.858], [4.968, 2.847, 19.987], [2.626, 8.056, 23.303], [2.536, 6.301, 19.896], [3.68, 4.52, 19.597], [5.288, 6.31, 22.192], [6.402, 4.56, 21.903], [7.874, 8.058, 23.295], [10.336, 6.4, 20.11], [6.345, 6.399, 18.397], [3.879, 1.06, 21.715], [2.496, 1.347, 17.935], [6.726, 6.31, 23.718], [3.92, 9.812, 23.672], [8.956, 8.101, 19.57], [3.878, 8.063, 21.716], [6.717, 7.296, 14.578], [7.876, 1.06, 23.292], [1.155, 1.058, 21.911], [0.042, 9.807, 22.196], [10.17, 4.494, 18.189], [8.678, 4.307, 19.494], [7.977, 2.333, 18.926], [5.289, 2.809, 22.194], [3.698, 0.144, 14.785], [8.344, 6.207, 13.874], [7.879, 10.041, 19.572], [1.153, 4.56, 21.915], [1.479, 6.307, 23.733], [3.922, 6.31, 23.669], [10.192, 2.787, 20.117], [6.727, 9.81, 23.72], [4.102, 8.027, 14.998], [5.084, 6.343, 20.074], [9.124, 4.565, 21.71], [3.875, 4.563, 21.713], [9.168, 6.308, 23.674], [9.781, 0.621, 14.561], [1.155, 8.053, 21.914], [3.621, 1.51, 16.273], [5.288, 9.81, 22.197], [6.359, 9.801, 18.311], [10.342, 9.746, 20.046], [6.404, 8.06, 21.904], [5.895, 5.329, 14.179], [3.954, 8.986, 12.662], [9.694, 7.778, 13.755], [2.438, 2.752, 19.988], [4.927, 3.027, 16.136], [7.872, 0.138, 14.6], [0.647, 7.246, 14.885], [7.063, 1.297, 13.128], [7.482, 4.367, 13.942], [1.536, 9.7, 16.092], [4.675, 5.091, 15.878], [7.218, 4.495, 18.008], [7.882, 6.231, 19.74], [6.902, 2.61, 17.111], [6.067, 9.39, 14.38], [10.421, 1.006, 18.185], [2.164, 4.447, 18.154], [1.221, 0.567, 14.331], [9.12, 0.973, 19.696], [7.664, 3.267, 15.418], [10.372, 8.03, 18.091], [1.007, 6.172, 18.558], [1.933, 2.062, 15.451]]}, "structure_after_r2SCAN": {"cell_angstrom": [10.5, 10.5, 29.0], "elements": "O O O O O Si Si O O O O O O O Si O O Si O O O Si Si Si Si O O Si O O O Si O Si O O O O O O O Si O O O Si O Si O O Si Si O O Si O Si O O Si Si O O O Si O Si O O Si O Si O O O O Hf Hf O Hf Hf O O O O O O O O Hf O O Hf Hf O Hf O Hf Hf O O O Hf O Hf Hf O Hf O Hf O O O O Hf O Hf Hf O Hf O Hf O Hf O O O O O O O O O O O O O O O Hf Hf Hf O O O O Zr O O Zr O O Ga O Zr O O Zr O O O Zr Ga O O Zr O", "tags": "00010000110000011110000101110100111110010010011010111110110100111001111021121221221111122221212221111121122211212212122211121112221211222121211211111111111111111111111", "positions_angstrom": [[8.595, 2.858, 5.267], [7.49, 2.323, 7.577], [4.572, 2.184, 7.861], [4.18, 6.362, 12.133], [8.938, 7.068, 8.518], [7.246, 3.088, 6.168], [4.482, 1.883, 6.272], [7.182, 4.684, 6.45], [7.715, 3.737, 12.209], [4.261, 0.173, 9.687], [0.291, 10.341, 7.931], [3.583, 8.041, 5.815], [9.866, 8.601, 6.225], [5.073, 6.066, 6.379], [10.054, 2.414, 5.869], [10.022, 4.708, 11.514], [1.799, 5.607, 12.083], [4.544, 1.746, 9.448], [3.28, 2.366, 10.274], [5.875, 2.416, 5.588], [7.478, 7.368, 6.417], [3.532, 6.531, 6.419], [8.811, 2.454, 8.499], [4.61, 7.834, 11.712], [6.568, 6.095, 6.954], [8.643, 3.653, 9.564], [2.05, 9.091, 10.424], [4.482, 9.466, 14.026], [2.935, 6.519, 7.94], [3.374, 4.996, 10.046], [10.207, 0.818, 5.531], [3.209, 9.513, 6.403], [3.564, 3.752, 12.434], [0.67, 8.93, 11.25], [0.724, 9.352, 12.81], [5.009, 8.354, 17.891], [8.978, 1.135, 9.4], [2.65, 5.409, 5.605], [6.499, 6.269, 8.575], [5.913, 2.081, 10.324], [4.184, 0.282, 6.027], [2.167, 3.931, 6.146], [0.958, 5.791, 9.554], [8.343, 9.506, 8.044], [10.048, 2.59, 7.479], [7.682, 6.836, 9.512], [4.58, 1.393, 12.402], [9.527, 10.202, 8.941], [7.899, 5.847, 10.723], [0.786, 3.398, 5.443], [3.275, 5.128, 11.668], [3.262, 2.217, 11.914], [10.016, 9.522, 10.302], [4.391, 8.116, 10.14], [0.554, 5.848, 11.12], [2.064, 4.099, 7.781], [3.43, 9.316, 9.572], [1.947, 1.518, 12.476], [1.741, 9.798, 5.807], [8.518, 4.38, 11.005], [8.673, 8.107, 7.249], [3.147, 9.31, 8.005], [0.058, 7.367, 11.496], [6.176, 7.814, 12.241], [7.2, 8.96, 11.548], [3.262, 2.797, 5.742], [2.335, 5.307, 8.851], [7.425, 8.283, 10.126], [6.345, 10.254, 11.234], [6.077, 1.257, 11.777], [8.396, 9.174, 12.562], [0.245, 10.005, 6.341], [3.893, 2.963, 23.408], [4.662, 5.26, 17.691], [5.074, 10.065, 19.786], [1.452, 2.962, 23.468], [0.983, 9.925, 17.946], [2.601, 4.712, 23.043], [9.101, 8.211, 21.454], [3.642, 8.174, 19.329], [0.013, 6.461, 21.944], [9.142, 9.967, 23.404], [7.248, 0.652, 16.417], [6.16, 6.664, 16.125], [8.346, 8.62, 15.009], [2.332, 7.856, 17.564], [2.543, 9.919, 19.227], [9.141, 2.966, 23.407], [6.7, 2.964, 23.461], [2.6, 1.211, 23.042], [6.381, 1.214, 21.643], [7.493, 8.237, 17.869], [7.847, 4.713, 23.035], [2.321, 7.792, 15.599], [1.452, 9.96, 23.467], [0.014, 2.963, 21.938], [9.104, 1.22, 21.45], [0.983, 2.931, 18.294], [3.787, 1.295, 19.365], [2.875, 5.876, 15.45], [5.047, 1.128, 17.63], [4.942, 2.997, 19.719], [2.6, 8.21, 23.044], [2.491, 6.44, 19.629], [3.625, 4.658, 19.35], [5.263, 6.464, 21.934], [6.377, 4.714, 21.644], [7.848, 8.213, 23.036], [10.302, 6.512, 19.839], [6.32, 6.53, 18.196], [3.853, 1.214, 21.456], [2.474, 1.455, 17.69], [6.701, 6.464, 23.46], [3.894, 9.966, 23.414], [8.937, 8.24, 19.321], [3.852, 8.218, 21.457], [6.719, 7.4, 14.437], [7.85, 1.214, 23.034], [1.129, 1.213, 21.652], [0.016, 9.961, 21.937], [10.134, 4.634, 17.908], [8.684, 4.474, 19.26], [7.967, 2.473, 18.727], [5.263, 2.963, 21.935], [3.701, 0.204, 14.665], [8.362, 6.284, 13.791], [7.869, 10.177, 19.337], [1.127, 4.714, 21.657], [1.454, 6.461, 23.475], [3.896, 6.464, 23.411], [10.185, 2.943, 19.85], [6.702, 9.964, 23.462], [4.156, 8.083, 14.8], [5.042, 6.505, 19.83], [9.098, 4.72, 21.452], [3.85, 4.718, 21.454], [9.142, 6.463, 23.416], [9.757, 0.75, 14.38], [1.129, 8.208, 21.655], [3.617, 1.647, 16.06], [5.262, 9.964, 21.938], [6.346, 9.936, 18.088], [10.325, 9.911, 19.785], [6.379, 8.215, 21.645], [5.907, 5.43, 14.003], [3.962, 9.093, 12.517], [9.7, 7.848, 13.744], [2.404, 2.889, 19.718], [4.892, 3.168, 15.905], [7.877, 0.23, 14.509], [0.588, 7.218, 14.886], [7.073, 1.373, 13.04], [7.491, 4.46, 13.863], [1.481, 9.79, 15.836], [4.651, 5.209, 15.669], [7.177, 4.625, 17.828], [7.86, 6.381, 19.519], [6.831, 2.737, 16.992], [6.082, 9.502, 14.232], [10.394, 1.145, 17.907], [2.135, 4.58, 17.885], [1.189, 0.658, 14.189], [9.11, 1.109, 19.44], [7.648, 3.352, 15.314], [10.35, 8.184, 17.853], [0.969, 6.302, 18.284], [1.927, 2.178, 15.232]]}, "run_times": ["melt and quench of 2 cells with the learned potential PET-MAD, 64 runs (167 atoms): 3,161 to 8,061 s each on 4 vCPUs (AMD EPYC).", "r²SCAN relaxation, 128 runs (167 atoms): 102 to 1,540 s each on 16 vCPUs (AMD EPYC, Intel Xeon).", "HSE06 single point, 4 runs (167 atoms): 429 to 644 s each on 16 vCPUs (AMD EPYC)."]}